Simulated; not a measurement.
{"formula": "CsLiO", "space_group": "Cmce", "property": "band gap", "method": {"name": "HSE06, without phonons or spin–orbit coupling, but for the values that name the coupling", "program": "dft", "known_error": "In our tests on 150 semiconductors to which it gave 1 to 4 eV, HSE06 missed the measured gap by 0.3 eV on average, and was up to about 1 eV too narrow in ionic ones."}, "caution": "The crystal's structure or ground state is in some doubt; see the notes after the results.", "values": {"band_gap_eV": 3.8, "gap_type": "direct", "valence_top_at": "Γ", "conduction_bottom_at": "Γ", "least_direct_gap_eV": 3.8, "band_gap_with_spin_orbit_eV": 3.78}, "structure": {"cell": {"a": 11.084, "b": 6.464, "c": 6.476}, "sites": [["Cs", "8d", 0.16, 0, 0], ["Li", "8f", 0, 0.1211, 0.3785], ["O", "8f", 0, 0.1709, 0.6699]], "relaxed_in": "r²SCAN+rVV10", "starting_structure": "a calculated one from the Alexandria database"}, "ground_state": {"method": "r²SCAN+rVV10", "program": "dft", "energy_above_hull_meV_per_atom": 25, "band_gap_eV": 2.89, "magnetic_order": "none"}, "notes_on_the_results": {"notes": ["The gap with spin–orbit coupling is HSE06's, less the 0.02 eV that the coupling takes from the gap in r²SCAN on this structure.", "The remaining notes are on the crystal's structure and ground state.", "Learned potentials relaxed some other structures of this formula and put them higher, and DFT didn't calculate them, so one may still be lower."]}, "run_times": {"this_property": ["HSE06 single point with band energies (12 atoms, 36 k-points, bands at 3 k-points): 6 s on 16 vCPUs (AMD EPYC).", "r²SCAN single point, 2 runs (12 atoms): 8 s (36 k-points) and 15 s (180 k-points) on 4 vCPUs (Intel Xeon).", "r²SCAN single point with band energies, 2 runs (12 atoms, 36 k-points): 8 s (bands at 4 k-points) and 16 s (bands at 70 k-points) on 4 vCPUs (Intel Xeon).", "r²SCAN+SOC single point with band energies (12 atoms, 36 k-points, with a search for the band edges over many further k-points): 13 s on 16 vCPUs (Intel Xeon).", "Together these used 8.2 vCPU-minutes.", "Of these, the runs added for a study of the band edges with spin–orbit coupling (methods run: r²SCAN, r²SCAN+SOC) used 6.6 vCPU-minutes.", "A calculation may also rest on runs that weren't added for it."]}}